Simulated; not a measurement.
{"material": "Ca(001) on WC-ended W₂C(110) (ζ-Fe₂N structure)", "family": "metal films on conducting carbides and nitrides", "design": {"metal": "Ca(001)", "substrate": "W2C(110):WC"}, "interface": "Ca(001) on WC-ended W₂C(110) (ζ-Fe₂N structure)", "metal_structure": "fcc", "model": "A clean film on a clean face, at 0 K. It is strained to a common cell with at least six of its atoms to a layer, and never to a smaller one or a multiple of that, even where the two lattices match, so it usually meets the face at many different sites. The work of adhesion is the work to part them, or twice the metal's surface energy if that is less. The contact angle follows from it by the Young–Dupré equation.", "method": "r²SCAN+rVV10 with PAW at 450 eV, in the DFT code. The learned potential PET-MAD searched for the face's reconstruction and the film's placing, and DFT relaxed the lowest that it found, with the ceramic's lower half held and the film's outer layers rigid. There is no dipole correction. Each material's crystal and surface energy, and an insulator's band edges, were calculated once beforehand, and aren't among this design's timed runs.", "check_against_measurements": {"summary": "The work of adhesion was compared with published wetting, mostly read at second hand (Samsonov 1980, Xiao 1996, Nicholas 1998, Frage 2002, and others). Nearly all is of liquid drops, whose works were divided by 0.78, the median ratio of the liquids' measured tensions to the calculated surface energies. Only six pairs on these crystals were scored, too few for a verdict. Changes between Ag, Cu, Co and Ni on TiN were 0.89 J/m² off, against 1.68 for predicting none. The one change of substrate was 2.7 J/m² off, against a single doubtful angle for Co on ZrN, so the least change is supported only for a change of metal. On TiN and TiC, Ag, Cu, Co and Sn came out 0.5 to 1.2 J/m² too high. Pairs that reacted in the laboratory or were disputed were left out, though some are allowed here, such as Co on TiC. The angle was not scored, and the height is unchecked. Those six are all on the rock salt structure. Two that were found later, Cu on Mo₂C and Ag on Ti₂SnC, were missed by 0.1 and 0.2 J/m². The second was calculated to wet fully, so its value is just twice silver's surface energy. The other structures are unchecked, as are films of Sb, Bi and compounds.", "properties": {"work of adhesion": {"bar": "missed, with an error in a change of 1.30 J/m² where at most 0.45 was allowed, on 4 independent changes where 8 were needed", "least_change_taken_as_resolved": "1.5 J/m²"}}}, "warnings": ["This face's ending names its highest atoms, or an ionic crystal's highest cation, which needn't make up its whole outer plane."], "caution": "Some of these results are doubtful; see the notes after them.", "work_of_adhesion_J_per_m2": 1.1, "work_to_part_J_per_m2": 2.67, "work_to_part_before_sides_relax_J_per_m2": 3.22, "work_to_part_by_PET_MAD_J_per_m2": 2.33, "contact_angle_degrees": 0, "metal_surface_energy_J_per_m2": 0.55, "ceramic_surface_energy_mean_of_both_faces_J_per_m2": 3.34, "first_layer_above_highest_ceramic_atom_angstrom": 1.53, "first_layer_to_nearest_ceramic_atom": {"Ca–W": {"least_angstrom": 3.04, "mean_angstrom": 3.2}, "Ca–C": {"least_angstrom": 2.38, "mean_angstrom": 2.52}}, "in_the_top_angstrom_of_a_cell_of_the_bare_face": "2 C and 2 W", "area_angstrom2": 119.7, "film_principal_strains": [-0.0068, -0.0214], "angle_as_laid_between_film_shortest_in_plane_bond_and_face_shortest_repeat_degrees": 0.0, "k_mesh": [3, 2, 1], "crystals": ["W₂C is indexed in Pbcn, with a = 4.710 Å, b = 6.064 Å, c = 5.195 Å, as DFT relaxed it. It started from the Materials Project's entry mp-2034, which PET-MAD relaxed first."], "structure_relaxed_by_PET_MAD": {"cell_angstrom": [[-7.679, 0.0, 0.0], [0.0, -15.585, 0.0], [0.0, 0.0, 31.768]], "elements": ["W", "W", "W", "W", "W", "W", "C", "C", "C", "C", "C", "C", "C", "C", "C", "C", "C", "C", "W", "W", "W", "W", "W", "W", "W", "W", "W", "W", "W", "W", "W", "W", "W", "W", "W", "W", "W", "W", "W", "W", "W", "W", "C", "C", "C", "C", "C", "C", "C", "C", "C", "C", "C", "C", "W", "W", "W", "W", "W", "W", "W", "W", "W", "W", "W", "W", "W", "W", "W", "W", "W", "W", "W", "W", "W", "W", "W", "W", "C", "C", "C", "C", "C", "C", "C", "C", "C", "C", "C", "C", "W", "W", "W", "W", "W", "W", "W", "W", "W", "W", "W", "W", "W", "W", "W", "W", "W", "W", "Ca", "Ca", "Ca", "Ca", "Ca", "Ca", "Ca", "Ca", "Ca", "Ca", "Ca", "Ca", "Ca", "Ca", "Ca", "Ca", "Ca", "Ca", "Ca", "Ca", "Ca", "Ca", "Ca", "Ca", "Ca", "Ca", "Ca", "Ca", "Ca", "Ca", "Ca", "Ca"], "positions_angstrom": [[-4.642, -8.372, 5.8], [-4.642, -3.177, 5.8], [-4.642, -13.567, 5.8], [-0.802, -9.812, 5.801], [-0.802, -4.616, 5.801], [-0.802, -15.007, 5.801], [-6.541, -9.176, 5.5], [-6.541, -3.981, 5.5], [-6.541, -14.371, 5.5], [-2.702, -9.008, 5.501], [-2.702, -3.813, 5.501], [-2.702, -14.203, 5.501], [-4.028, -6.5, 6.342], [-4.028, -1.305, 6.342], [-4.028, -11.696, 6.342], [-0.188, -6.488, 6.342], [-0.188, -1.293, 6.342], [-0.188, -11.684, 6.342], [-5.946, -5.66, 6.638], [-5.946, -0.465, 6.638], [-5.946, -10.856, 6.638], [-2.106, -7.328, 6.638], [-2.106, -2.133, 6.638], [-2.106, -12.524, 6.638], [-3.294, -10.022, 7.41], [-3.294, -4.827, 7.41], [-3.294, -15.217, 7.41], [-7.132, -8.162, 7.411], [-7.132, -2.967, 7.411], [-7.132, -13.358, 7.411], [-4.407, -7.373, 8.35], [-4.407, -2.178, 8.35], [-4.407, -12.568, 8.35], [-0.568, -5.616, 8.35], [-0.568, -0.42, 8.35], [-0.568, -10.811, 8.35], [-5.637, -9.985, 9.237], [-5.637, -4.79, 9.237], [-5.637, -15.181, 9.237], [-1.797, -8.198, 9.237], [-1.797, -3.002, 9.237], [-1.797, -13.393, 9.237], [-3.704, -9.118, 9.292], [-3.704, -3.923, 9.292], [-3.704, -14.313, 9.292], [-7.544, -9.065, 9.292], [-7.544, -3.87, 9.292], [-7.544, -14.261, 9.292], [-1.036, -6.494, 10.202], [-1.036, -1.299, 10.202], [-1.036, -11.689, 10.202], [-4.876, -6.494, 10.202], [-4.876, -1.299, 10.202], [-4.876, -11.689, 10.202], [-2.965, -5.617, 10.249], [-2.965, -0.422, 10.249], [-2.965, -10.812, 10.249], [-6.804, -7.371, 10.249], [-6.804, -2.176, 10.249], [-6.804, -12.566, 10.249], [-0.289, -9.965, 11.197], [-0.279, -4.782, 11.187], [-0.286, -15.177, 11.172], [-4.12, -8.206, 11.186], [-4.129, -3.021, 11.196], [-4.125, -13.396, 11.171], [-1.556, -7.367, 12.069], [-1.57, -2.186, 12.048], [-1.578, -12.557, 12.056], [-5.39, -5.621, 12.068], [-5.413, -0.431, 12.055], [-5.406, -10.802, 12.047], [-2.699, -10.021, 13.008], [-2.715, -4.861, 13.029], [-2.725, -15.228, 12.96], [-6.553, -8.124, 13.031], [-6.536, -2.964, 13.006], [-6.564, -13.342, 12.962], [-0.774, -9.095, 13.023], [-0.784, -3.915, 12.979], [-0.792, -14.303, 12.956], [-4.628, -9.072, 12.983], [-4.615, -3.891, 13.027], [-4.634, -14.269, 12.958], [-4.327, -6.488, 15.831], [-4.271, -1.053, 15.841], [-4.288, -11.548, 15.896], [-0.491, -6.499, 15.831], [-0.443, -1.446, 15.895], [-0.44, -11.934, 15.84], [-7.633, -5.594, 13.975], [-7.65, -0.421, 13.933], [-7.623, -10.836, 13.939], [-3.793, -7.39, 13.977], [-3.779, -2.15, 13.941], [-3.811, -12.566, 13.935], [-5.192, -10.016, 14.715], [-5.167, -4.772, 14.814], [-5.168, -15.092, 14.748], [-1.322, -8.21, 14.81], [-1.344, -2.972, 14.712], [-1.324, -13.485, 14.749], [-6.22, -7.329, 15.617], [-6.141, -1.994, 15.521], [-6.147, -12.531, 15.548], [-2.384, -5.654, 15.618], [-2.302, -0.459, 15.548], [-2.312, -10.997, 15.518], [-7.469, -10.14, 17.323], [-8.47, -7.002, 18.166], [-7.664, -4.007, 17.196], [-7.548, -14.933, 17.255], [-11.508, -8.965, 17.193], [-12.309, -5.973, 18.161], [-11.295, -2.84, 17.33], [-11.395, -13.654, 17.254], [-9.651, -12.282, 20.457], [-10.001, -8.541, 20.888], [-9.922, -4.544, 20.718], [-9.688, -0.65, 20.451], [-5.85, -12.342, 20.446], [-6.076, -8.451, 20.716], [-6.166, -4.458, 20.891], [-5.814, -0.718, 20.454], [-7.934, -10.394, 23.494], [-7.934, -6.498, 23.494], [-7.934, -2.602, 23.494], [-7.934, -14.291, 23.494], [-11.773, -10.394, 23.494], [-11.773, -6.498, 23.494], [-11.773, -2.602, 23.494], [-11.773, -14.291, 23.494], [-9.854, -12.342, 26.268], [-9.854, -8.446, 26.268], [-9.854, -4.55, 26.268], [-9.854, -0.653, 26.268], [-6.014, -12.342, 26.268], [-6.014, -8.446, 26.268], [-6.014, -4.55, 26.268], [-6.014, -0.653, 26.268]]}, "structure_relaxed_by_DFT": {"cell_angstrom": [[-7.679, 0.0, 0.0], [0.0, -15.585, 0.0], [0.0, 0.0, 31.768]], "elements": ["W", "W", "W", "W", "W", "W", "C", "C", "C", "C", "C", "C", "C", "C", "C", "C", "C", "C", "W", "W", "W", "W", "W", "W", "W", "W", "W", "W", "W", "W", "W", "W", "W", "W", "W", "W", "W", "W", "W", "W", "W", "W", "C", "C", "C", "C", "C", "C", "C", "C", "C", "C", "C", "C", "W", "W", "W", "W", "W", "W", "W", "W", "W", "W", "W", "W", "W", "W", "W", "W", "W", "W", "W", "W", "W", "W", "W", "W", "C", "C", "C", "C", "C", "C", "C", "C", "C", "C", "C", "C", "W", "W", "W", "W", "W", "W", "W", "W", "W", "W", "W", "W", "W", "W", "W", "W", "W", "W", "Ca", "Ca", "Ca", "Ca", "Ca", "Ca", "Ca", "Ca", "Ca", "Ca", "Ca", "Ca", "Ca", "Ca", "Ca", "Ca", "Ca", "Ca", "Ca", "Ca", "Ca", "Ca", "Ca", "Ca", "Ca", "Ca", "Ca", "Ca", "Ca", "Ca", "Ca", "Ca"], "positions_angstrom": [[-4.642, -8.372, 5.8], [-4.642, -3.177, 5.8], [-4.642, -13.567, 5.8], [-0.802, -9.812, 5.801], [-0.802, -4.616, 5.801], [-0.802, -15.007, 5.801], [-6.541, -9.176, 5.5], [-6.541, -3.981, 5.5], [-6.541, -14.371, 5.5], [-2.702, -9.008, 5.501], [-2.702, -3.813, 5.501], [-2.702, -14.203, 5.501], [-4.028, -6.5, 6.342], [-4.028, -1.305, 6.342], [-4.028, -11.696, 6.342], [-0.188, -6.488, 6.342], [-0.188, -1.293, 6.342], [-0.188, -11.684, 6.342], [-5.946, -5.66, 6.638], [-5.946, -0.465, 6.638], [-5.946, -10.856, 6.638], [-2.106, -7.328, 6.638], [-2.106, -2.133, 6.638], [-2.106, -12.524, 6.638], [-3.294, -10.022, 7.41], [-3.294, -4.827, 7.41], [-3.294, -15.217, 7.41], [-7.132, -8.162, 7.411], [-7.132, -2.967, 7.411], [-7.132, -13.358, 7.411], [-4.407, -7.373, 8.35], [-4.407, -2.178, 8.35], [-4.407, -12.568, 8.35], [-0.568, -5.616, 8.35], [-0.568, -0.42, 8.35], [-0.568, -10.811, 8.35], [-5.637, -9.985, 9.237], [-5.637, -4.79, 9.237], [-5.637, -15.181, 9.237], [-1.797, -8.198, 9.237], [-1.797, -3.002, 9.237], [-1.797, -13.393, 9.237], [-3.704, -9.118, 9.292], [-3.704, -3.923, 9.292], [-3.704, -14.313, 9.292], [-7.544, -9.065, 9.292], [-7.544, -3.87, 9.292], [-7.544, -14.261, 9.292], [-1.036, -6.494, 10.202], [-1.036, -1.299, 10.202], [-1.036, -11.689, 10.202], [-4.876, -6.494, 10.202], [-4.876, -1.299, 10.202], [-4.876, -11.689, 10.202], [-2.965, -5.617, 10.249], [-2.965, -0.422, 10.249], [-2.965, -10.812, 10.249], [-6.804, -7.371, 10.249], [-6.804, -2.176, 10.249], [-6.804, -12.566, 10.249], [-0.291, -9.973, 11.173], [-0.279, -4.786, 11.161], [-0.282, -15.18, 11.153], [-4.118, -8.202, 11.161], [-4.13, -3.014, 11.173], [-4.121, -13.393, 11.153], [-1.576, -7.336, 12.096], [-1.599, -2.154, 12.062], [-1.61, -12.526, 12.078], [-5.415, -5.651, 12.096], [-5.45, -0.461, 12.078], [-5.438, -10.833, 12.063], [-2.711, -9.996, 13.013], [-2.725, -4.827, 13.017], [-2.723, -15.218, 12.949], [-6.564, -8.159, 13.017], [-6.549, -2.989, 13.013], [-6.562, -13.355, 12.95], [-0.801, -9.087, 13.004], [-0.805, -3.902, 12.96], [-0.809, -14.285, 12.938], [-4.645, -9.084, 12.96], [-4.64, -3.899, 13.004], [-4.648, -14.288, 12.938], [-4.319, -6.527, 15.844], [-4.299, -1.062, 15.858], [-4.321, -11.543, 15.925], [-0.48, -6.46, 15.844], [-0.48, -1.444, 15.927], [-0.461, -11.926, 15.856], [-7.648, -5.622, 13.912], [-7.66, -0.439, 13.902], [-7.646, -10.864, 13.89], [-3.808, -7.364, 13.911], [-3.804, -2.121, 13.891], [-3.821, -12.548, 13.901], [-5.196, -10.07, 14.671], [-5.119, -4.792, 14.801], [-5.154, -15.107, 14.74], [-1.279, -8.194, 14.801], [-1.355, -2.916, 14.671], [-1.316, -13.469, 14.741], [-6.23, -7.292, 15.558], [-6.158, -1.981, 15.482], [-6.157, -12.54, 15.519], [-2.39, -5.694, 15.558], [-2.315, -0.447, 15.522], [-2.321, -11.007, 15.481], [-7.425, -10.17, 17.308], [-8.439, -7.03, 18.139], [-7.682, -4.053, 17.146], [-7.517, -14.954, 17.236], [-11.521, -8.935, 17.144], [-12.279, -5.959, 18.139], [-11.263, -2.82, 17.308], [-11.358, -13.617, 17.235], [-9.629, -12.27, 20.453], [-10.025, -8.561, 20.82], [-9.926, -4.546, 20.66], [-9.666, -0.613, 20.408], [-5.829, -12.38, 20.409], [-6.086, -8.447, 20.659], [-6.187, -4.433, 20.821], [-5.788, -0.724, 20.451], [-7.929, -10.393, 23.444], [-7.929, -6.497, 23.444], [-7.929, -2.601, 23.444], [-7.929, -14.29, 23.444], [-11.768, -10.393, 23.444], [-11.768, -6.497, 23.444], [-11.768, -2.601, 23.444], [-11.768, -14.29, 23.444], [-9.848, -12.342, 26.219], [-9.848, -8.445, 26.219], [-9.848, -4.549, 26.219], [-9.848, -0.652, 26.219], [-6.009, -12.342, 26.219], [-6.009, -8.445, 26.219], [-6.009, -4.549, 26.219], [-6.009, -0.652, 26.219]]}, "work_of_adhesion_is_capped": "The calculated work to part is larger than the metal's own work of cohesion, so the work of adhesion is the latter. The work to part is the interface's, and a margin of under about 0.1 J/m² doesn't settle which would break first.", "notes_on_the_results": {"warnings": ["The first layer's atoms have moved sideways against one another by 0.9 Å in rms, so that layer has turned or rearranged under the rest of the film, and the results are for that structure. In PET-MAD this placing takes 2.33 J/m² to part, against a median of 2.30 for all 16."]}, "run_times": ["search of a film's placings with PET-MAD (140 atoms): 125 s on 16 vCPUs (AMD EPYC).", "r²SCAN+rVV10 relaxation of a slab, 5 runs (32 to 140 atoms): 24 to 734 s each on 16 vCPUs (AMD EPYC, Intel Xeon)."]}